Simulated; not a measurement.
{"formula": "MgZr2Ga2", "space_group": "P4/mbm", "property": "optical response and colour of a metal", "method": {"name": "r²SCAN", "program": "our DFT code", "known_error": "In our tests on 21 metals, its reflectance near 633 nm missed the measured one by 4 percentage points in the median, but by 19 to 28 in copper, TiN and AuAl₂, and in an earlier test by 38 in VN."}, "notes": ["The spectrum is that of independent particles, without local fields or spin–orbit coupling. The free electrons' damping isn't calculated, but taken as 0.1 eV. The transitions between bands are smeared by 0.1 eV, and their lifetimes, which would smooth peaks and dips, are left out.", "A reflectance is a flat surface's at normal incidence, and the colour is that of its mirror reflection in daylight. They and ε are means over polarisations. The film is free-standing and has that mean ε, and the sunlight is AM1.5G. The sphere is far smaller than the wavelength, and a value for a range is a mean over photon energy. The dip is the lowest clear local minimum from 390 to 750 nm, and its place is only rough.", "The lowest plasmon is taken as the first energy at which ε₁ rises through zero with an ε₂ under 2, or under 5 if that zero is sharp. The strongest peak of energy loss can lie far higher. Over 8 eV ε₁ often grazes zero, so the plasmon can be many eV wide, and another zero could have counted. Its energy hasn't been tested against measurement."], "structure": {"cell": {"a": 7.091, "c": 3.837}, "sites": [["Mg", "2a", 0, 0, 0], ["Zr", "4h", 0.1773, 0.6773, 0.5], ["Ga", "4g", 0.3768, 0.8768, 0]], "relaxed_in": "r²SCAN", "starting_structure": "a calculated one, made by putting other elements into a structure from the Materials Project or the Crystallography Open Database and relaxing it with the learned potential PET-OMat"}, "values": {"unscreened_plasma_energy_of_free_electrons_eV": 2.01, "least_unscreened_plasma_energy_over_polarisations_eV": 1.94, "polarisation_of_plasmon_and_onset": "none, as they are those of the mean ε", "lowest_plasmon_eV": 15.2, "interband_onset_eV": null, "reflectance_percent": {"450 nm": 48, "550 nm": 53, "633 nm": 58, "650 nm": 58}, "permittivity_at_633_nm": {"ε1": -2.8, "ε2": 23}, "dip_in_reflectance": {"wavelength_nm": 460, "reflectance_percent": 46}, "interband_ε2": {"0.5 eV": 36, "0.75 eV": 39, "1 eV": 38, "1.25 eV": 33, "1.5 eV": 31, "2 eV": 21, "3 eV": 12, "5 eV": 10}, "plasmonic_quality_−ε1/ε2_at_633_nm": 0.12, "colour_CIELAB": {"L*": 78, "a*": 4, "b*": 5, "C*": 6}, "sunlight_absorbed_by_an_opaque_piece_percent": 45, "daylight_through_a_10_nm_film_percent": 26, "width_of_hyperbolic_range_eV": 0.0, "absorption_of_a_small_sphere_in_water_um2_per_um3": {"400 to 700 nm": 16, "700 to 1350 nm": 4.1}, "mean_interband_ε2_from_800_to_2500_nm": 36}, "ground_state": {"method": "r²SCAN", "program": "our DFT code", "energy_above_hull_meV_per_atom": 8, "magnetic_order": "none"}, "repeats": [{"of": "a metal's optical spectrum", "report": ["Where the record gives no value, any figure that this repeat has for it isn't a value either.", "Optical spectrum by independent particles, in VASP with r²SCAN, on the structure that r²SCAN relaxed in our DFT code, without local fields or spin–orbit coupling. It takes from our DFT code what the highest bands add to ε₁. The free electrons' damping isn't calculated, but taken as 0.1 eV. VASP smears the transitions by 0.25 eV, against 0.1 in our DFT code, so more of the lowest ones' absorption can show at 0.5 eV.", "The free electrons' plasma energy is 2.10 eV (2.1 across c and 2.0 along c). The mean ε₁ first rises through zero at 0.25 eV, but with an ε₂ of 54 that is too damped to count as a plasmon. The lowest zero that is sharp, or has little loss, is the plasmon at 15.72 eV.", "The transitions between bands give a mean ε₂ of 34 at 0.5 eV, 36 at 1 eV, 21 at 2 eV, 12 at 3 eV and 10 at 5 eV. Up to 8 eV, it has a peak of 37 at 0.8 eV. It is already over 1 at 0.3 eV, the lowest energy that is looked at, so no onset is given. A clear window, in which it stays under 1 just above the plasmon, is looked for only where the plasmon lies under 5 eV.", "At 633 nm (1.96 eV) the mean ε is −1.4 + 22i, so that −ε₁/ε₂ is 0.06, and a flat surface reflects 57%, as a mean over polarisations. By axis, ε is −2.5 + 22i across c and 0.95 + 22i along c. By axis it reflects 58% across c and 55% along c, a contrast of 3 points.", "It reflects 48% at 450 nm, 52% at 550 nm and 57% at 650 nm. In daylight that is a lightness L* of 78, with a* = 3 (red is positive and green negative) and b* = 5 (yellow is positive and blue negative), for a chroma of 5.", "An opaque piece absorbs 45% of sunlight (AM1.5G), and a free film 10 nm thick, with its ε averaged over directions, would pass 25% of daylight.", "A sphere of it in water, far smaller than the wavelength, has a cross-section for absorption, in μm² for each μm³, of 16 from 400 to 700 nm and 4.1 from 700 to 1350 nm, as means over photon energy. It has no strong, clear peak between 0.5 and 5 eV, but rises to 46 by 5 eV. The sphere's plasmon needs ε₁ near −3.5 and a small ε₂.", "From 800 to 2500 nm the transitions between bands give a mean ε₂ of 34. Within that range their ε₂ is 34 at 0.5 eV, 37 at 0.75 eV, 36 at 1 eV, 33 at 1.25 eV and 30 at 1.5 eV.", "From 1.78 eV to 2.61 eV, ε₁ is negative for one polarisation and positive for another, and that is the widest of several such stretches. But to count as hyperbolic it has to be larger in size than ε₂ in both, and no such range is 0.05 eV wide. Within that stretch it comes nearest at 2.36 eV, where ε is −1.9 + 14i across c and 2.2 + 17i along c.", "These values are from the mean of the spectra on several k-meshes, whose plasma energies are 2.1, 2.1 and 2.1 eV."]}], "notes_on_the_results": {"notes": ["The free electrons' plasma energy is 2.01 eV (2.0 across c and 1.9 along c). The mean ε₁ first rises through zero at 0.27 eV, but with an ε₂ of 48 that is too damped to count as a plasmon. The lowest zero that is sharp, or has little loss, is the plasmon at 15.20 eV.", "Up to 8 eV, the mean ε₂ of the transitions between bands has a local peak of 39 at 0.8 eV. It is already over 1 at 0.3 eV, the lowest energy that is looked at, so no onset is given. A clear window, in which it stays under 1 just above the plasmon, is looked for only where the plasmon lies under 5 eV.", "At 633 nm, depending on the polarisation, it reflects 60% across c and 55% along c, a contrast of 5 points.", "The absorption of a small sphere of it in water has no strong, clear peak between 0.5 and 5 eV, but rises to 47 μm² per μm³ by 5 eV. The sphere's plasmon needs ε₁ near −3.5 and a small ε₂.", "From 4.89 eV to 5.69 eV, ε₁ is negative for one polarisation and positive for another, and that is the widest of several such stretches. But to count as hyperbolic it has to be larger in size than ε₂ in both, and no such range is 0.05 eV wide. Within that stretch it comes nearest at 5.12 eV, where ε is 1.3 + 8.8i across c and −1.7 + 11i along c."]}, "run_times": {"this_property": ["Our DFT code, r²SCAN single point with independent-particle optics (10 atoms, 300 k-points, 150-point k-mesh for the optics, 139 bands, k·p interpolation between the k-points): 67 s on 4 vCPUs (Intel Xeon 6975P-C)."]}}